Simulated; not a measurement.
{"formula": "KEuGeS4", "space_group": "P2_1", "property": "relaxed structure and ground state", "method": {"name": "vdW-DF-cx", "program": "VASP 6.6.1", "in_general": "The crystal is relaxed with density functional theory in VASP, a plane-wave PAW code, using vdW-DF-cx, a nonlocal van der Waals functional, with spin. DFT starts from a learned potential's guess (PET-MAD or PET-OMat) where that lies near the starting structure, and from the starting structure too where the guess goes far. A few collinear magnetic orders are tried wherever a moment survives, and the relaxation keeps the starting symmetry unless such an order lowers it. All this is at 0 K, for perfectly ordered crystals, without zero-point energy, spin–orbit coupling or a Hubbard U. VASP gives the energies, forces and stresses, and our own optimiser moves the atoms and the cell, with the stress corrected for the finite cutoff.", "caveats": ["The ground state's runs didn't search the filling of the open d or f shell, so a state of lower energy, perhaps with a gap, may have been missed."]}, "notes": ["Eu's 4f electrons are in the valence. Functionals often place such levels poorly, and we haven't tested vdW-DF-cx on them."], "caution": "Some of these results are doubtful; see the notes after them.", "values": {"volume_Å3_per_atom": 25.16, "density_g_per_cm3": 3.69, "formation_energy_eV_per_atom": -1.194, "band_gap_eV": 0.0, "magnetic_order": "ferromagnetic", "net_spin_moment_μB_per_formula_unit": 6.09, "largest_atomic_spin_moment_μB": 6.39}, "structure": {"cell": {"a": 6.61, "b": 6.445, "c": 8.701, "beta": 108.12}, "sites": [["K", "2a", 0.2338, 0, 0.4369], ["Eu", "2a", 0.2671, 0.9766, 0.9447], ["Ge", "2a", 0.2775, 0.5111, 0.1819], ["S", "2a", 0.0777, 0.5552, 0.9264], ["S", "2a", 0.0836, 0.5146, 0.3452], ["S", "2a", 0.472, 0.2574, 0.7712], ["S", "2a", 0.4914, 0.2356, 0.2169]], "relaxed_in": "vdW-DF-cx", "starting_structure": "a measured one from the Crystallography Open Database", "before_relaxation": {"space_group": "P2_1", "cell": {"a": 6.51, "b": 6.649, "c": 8.603, "beta": 107.8}, "sites": [["K", "2a", 0.2329, 0, 0.4361], ["Eu", "2a", 0.2698, 0.9822, 0.9475], ["Ge", "2a", 0.2792, 0.5165, 0.1792], ["S", "2a", 0.0729, 0.5746, 0.927], ["S", "2a", 0.0792, 0.5187, 0.3411], ["S", "2a", 0.4741, 0.2554, 0.7753], ["S", "2a", 0.4843, 0.2459, 0.2084]]}}, "measured": ["Measured at 167 K: a = 6.510 Å, b = 6.649 Å, c = 8.603 Å and β = 107.80° (Evenson and Dorhout, Inorganic Chemistry, 2001; COD 4319635). The relaxed volume is 0.6% smaller. In the measured cell, the relaxed fractional coordinates put every atom within 0.10 Å of its measured place."], "notes_on_the_results": {"notes": ["Relaxed KEuGeS₄: space group P2_1, 14 atoms in the primitive cell, 25.16 Å³ per atom, 3.69 g/cm³", "Neighbours: K has 8 S at 3.21 to 3.48 Å. Eu has 7 S at 2.86 to 2.97 Å [1 more S at 3.92 Å]. Ge has 4 S at 2.19 to 2.24 Å [GeS₄ tetrahedron, angles 98 to 115°]. S1 has 1 Ge at 2.22 Å, 2 Eu at 2.88 and 2.97 Å and 1 K at 3.21 Å. S2 has 1 Ge at 2.19 Å, 1 Eu at 2.86 Å and 3 K (1 at 3.24, 1 at 3.30 and 1 at 3.48 Å). S3 and S4 have 1 Ge at 2.23 to 2.24 Å, 2 Eu at 2.89 to 2.94 Å and 2 K at 3.29 to 3.45 Å. The shortest Eu–Ge distance is 3.43 Å and K–Ge 3.84 Å.", "Formation energy: −1.194 eV per atom, from bcc K (space group Im-3m), bcc Eu (space group Im-3m, antiferromagnetic in vdW-DF-cx), Ge (space group Fd-3m) and orthorhombic S₈ (space group Fddd).", "A moment of about 6 μB marks Eu as trivalent, or nearly so. The real trivalent ion has no moment in its ground state, since its orbital moment, which is left out here, cancels its spin. Functionals also tend to put its one empty majority-spin 4f level too low, which can make a gap far too narrow.", "Magnetism: undecided, since the lowest states are too close to rank with confidence. One has opposed spins and no net moment, and the results here are for another, which is ferromagnetic, with a net moment of 6.09 μB per formula unit (μ₀M = 0.403 T). The moments within atomic spheres, whose radii are about 0.4 of each atom's shortest bond and so grow with it, are Eu 6.39, S1 −0.05, S2 −0.04, S3 −0.09, S4 −0.09 μB.", "This is the lowest state found from 11 collinear starts. On the structure relaxed from parallel spins, rougher runs with fewer k-points give the states these energies in meV per Eu, by the share of Eu–Eu pairs that are opposed: parallel, 0; none at 4.35 Å, none at 5.09 Å and all at 8.11 Å, +2.3; 1/4 at 4.35 Å, 1/4 at 5.09 Å and 1/4 at 8.11 Å, +5.1; none at 4.35 Å, all at 5.09 Å and none at 8.11 Å, +9.8; all at 4.35 Å, all at 5.09 Å and none at 8.11 Å, +17.4. With the full k-points, and relaxed only where that promised a gain, the best other state lies 2.5 meV per Eu higher. The list leaves out further states, from +11.8 up.", "Band gap (vdW-DF-cx): none, so it is a metal. The density of states at the Fermi level, averaged over about 0.1 eV, is 1.05 per eV per atom. Its spin polarisation is 88%, in favour of the majority spin. It isn't a half-metal: the minority spin has a gap of 2.28 eV, but the Fermi level lies 0.13 eV below it."], "on_the_method": {"caveats": ["A moment of about 6 μB marks Eu as trivalent, or nearly so. The real trivalent ion has no moment in its ground state, since its orbital moment, which is left out here, cancels its spin. Functionals also tend to put its one empty majority-spin 4f level too low, which can make a gap far too narrow."]}}, "run_times": {"this_calculation": ["VASP, vdW-DF-cx single point, 9 runs (14 atoms, spin-polarised): from 2.8 min (18 k-points, light settings) to 19 min (192 k-points) on 16 vCPUs, summing to 57 min.", "VASP, vdW-DF-cx single point, 11 runs (spin-polarised): from 4.7 min (28 atoms, 36 k-points, light settings) to 9.7 h (56 atoms, 24 k-points, light settings) on 32 vCPUs, summing to 16 h.", "The learned potential PET-OMat, finite-difference Hessian to precondition DFT's relaxation, 2 runs: 10 s (14 atoms) and 26 s (56 atoms) on 4 vCPUs.", "VASP, vdW-DF-cx relaxation (14 atoms, 60 k-points, spin-polarised, 5 steps): 30 min on 16 vCPUs (AMD EPYC).", "VASP, vdW-DF-cx relaxation, unfinished (56 atoms, 18 k-points, spin-polarised): 5.0 h on 32 vCPUs (AMD EPYC).", "VASP, vdW-DF-cx single point with band energies (14 atoms, 192 k-points, bands at 203 k-points, spin-polarised): 34 min on 16 vCPUs (AMD EPYC).", "Together these used 710 vCPU-hours."]}}